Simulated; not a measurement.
{"formula": "Tm2Fe2Si2C", "space_group": "C2/m", "property": "orbital make-up of the electronic states", "method": {"name": "r²SCAN, with Löwdin's projections of the states", "program": "our DFT code", "known_error": "In our tests on 61 crystals, our DFT code and VASP agreed within 0.05 eV on a centre and 1 point on a share nine times in ten, but another choice of orbitals often changes a share by 10 to 60% of itself, and typically moves a centre by 0.1 eV, or by 0.3 for an early metal's d and 0.7 for a metal's p."}, "notes": ["Our DFT code projects the states on free atoms' orbitals, made orthogonal by Löwdin's method, and our own script averages over energy, so counts and shares are approximate.", "A shell's centre is the mean energy of the middle 80% of its filled states, over all its element's atoms, and its marks are the means around their 10% and 90% points. Its count includes its share of the bonds, so a formally empty shell has one too.", "Energies are from the Fermi level, and states are counted down to −12 eV, or −17 for Tm 5d, Si 3p and C 2p. A shell may have gaps between its marks, so its centre is a mean and needn't be a level. Weight in a distant band can pull a mark far out, and the centre too.", "Densities of states are of both spins, and are converged to about 5%, except beside narrow peaks and in dips. Those at the Fermi level are averaged over about 0.1 eV, so beside a steep edge they take in its tail.", "The rest of the states lies in shells that aren't named, such as most elements' outer s, or in no orbital, as between the atoms. Most metals' empty p shells aren't projected on, so their neighbours' counts and shares take in part of that weight.", "The d shell of Tm is wide enough to take in part of the neighbours' states, so its weight in the filled states and at the Fermi level can be too high.", "The remaining notes are on the crystal's structure and ground state.", "Tm is calculated as trivalent, with its 4f electrons held in the core, so their moment and levels are left out. Its PAW file is pslibrary's, regenerated with an added f projector that was set by agreement with VASP.", "r²SCAN can give a metal moments that are too large, or that the real one lacks, and can choose the wrong order."], "caution": "The crystal's structure or ground state is in some doubt; see the notes after the results.", "structure": {"cell": {"a": 10.448, "b": 3.883, "c": 6.676, "beta": 129.17}, "sites": [["Tm", "4i", 0.4416, 0, 0.1745], ["Fe", "4i", 0.2024, 0, 0.3048], ["Si", "4i", 0.1565, 0, 0.6047], ["C", "2a", 0, 0, 0]], "relaxed_in": "r²SCAN", "starting_structure": "a calculated one from the Materials Project"}, "values": {"filled_shells": {"Tm 5d": {"electrons_per_atom": 2.2, "centre_eV": null, "lower_mark_eV": null, "upper_mark_eV": -0.5}, "Fe 3d": {"electrons_per_atom": 6.9, "centre_eV": -2.37, "lower_mark_eV": -4.6, "upper_mark_eV": -0.7}, "Si 3p": {"electrons_per_atom": 3.0, "centre_eV": -3.32, "lower_mark_eV": -5.9, "upper_mark_eV": -1.3}, "C 2p": {"electrons_per_atom": 3.3, "centre_eV": -3.92, "lower_mark_eV": -5.2, "upper_mark_eV": -1.7}}, "states_at_the_fermi_level_per_eV_per_atom": 0.34, "mean_states_per_eV_per_atom_in_ranges_from_the_fermi_level": {"−1.5 to 0 eV": 0.69, "−0.3 to 0 eV": 0.42, "0 to 0.3 eV": 0.35, "0 to 1.5 eV": 0.49}, "shares_at_the_fermi_level_percent": {"Fe 3d": 48, "Tm 5d": 27, "Si 3p": 12, "C 2p": 4, "the rest": 8}, "states_at_the_fermi_level_per_eV_per_atom_of_its_element": {"Tm 5d": 0.32, "Fe 3d": 0.58, "Si 3p": 0.15, "C 2p": 0.1}}, "ground_state": {"method": "r²SCAN", "program": "our DFT code", "energy_above_hull_meV_per_atom": 0, "magnetic_order_without_4f_moments": "antiferromagnetic"}, "notes_on_the_results": {"notes": ["Part of Tm 5d lies far down, among the s bands, which pull its lower mark down to −8.9 eV, and can pull its centre too, which comes out at −3.12 eV, so neither is given as a value.", "Within 1.5 eV of the Fermi level the density of states, per eV and atom and averaged over about 0.1 eV, is highest (1.00) at −1.30 eV. Within 1.5 eV of the Fermi level it is lowest (0.31) at +0.05 eV.", "The remaining notes are on the crystal's structure and ground state.", "In its magnetic order, a distortion shifts atoms by up to 0.01 Å, which is averaged out in the structure that is given."]}, "run_times": {"this_property": ["Our DFT code, r²SCAN single point with density of states (14 atoms, 245 k-points, 1,690-point k-mesh for the density of states, spin-polarised): 5.5 min on 16 vCPUs (Intel Xeon)."]}}